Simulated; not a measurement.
{"formula": "Sr3Mg2Cu2Sb4", "space_group": "P-3m1", "property": "Seebeck coefficient against doping and temperature", "of": {"carriers": "holes"}, "method": {"name": "Boltzmann equation at a constant relaxation time, on HSE06's bands with spin–orbit coupling, as our own script fitted them to its levels and r²SCAN's", "program": "The DFT code and BoltzTraP2 26.3.1", "known_error": "In our tests on 16 doped crystals with gaps under 1 eV in r²SCAN, it missed 66 measured coefficients by 20 μV/K in the median, and nine in ten by under 70. Our checks add no k-points between the lines that a note describes, so a value can occasionally be off by several times what they show, above all where many bands cross near an edge, as in a supercell."}, "notes": ["Each mass is that of one parabolic band with as many holes and the same conductivity or Seebeck coefficient. Those are of the holes alone, and count the undoped crystal's own among them.", "While one sign of carrier conducts, the coefficient depends on how the relaxation time changes with energy, and not on its length. The second set of values has scattering in proportion to the density of states, which in doped crystals missed measurements by more, nearly always falling short, and sometimes had the wrong sign.", "Doping only moves the Fermi level in the static crystal's bands, which is crude at 10²¹ per cm³. Phonon drag and polarons are left out, and whether the crystal can be so doped or so heated isn't calculated.", "The remaining notes are on the crystal's structure and ground state.", "With spin–orbit coupling a gap in r²SCAN+rVV10 is usually too narrow, so it needn't be nearer the real one than the gap without."], "caution": "Some of these results are doubtful; see the notes after them.", "values": {"net_doping_per_cm3": [1e+18, 1e+19, 1e+20, 1e+21], "seebeck_coefficient_microvolt_per_K": {"300 K": [311, 136, 33, null], "600 K": [392, 208, 73, null], "900 K": [202, 253, 112, null]}, "seebeck_coefficient_with_scattering_by_density_of_states_microvolt_per_K": {"300 K": [251, 93, 2, null], "600 K": [345, 161, 21, null], "900 K": [324, 204, 46, null]}, "seebeck_coefficient_by_axis_microvolt_per_K": {"a": {"300 K": [312, 137, 33, null], "600 K": [394, 209, 73, null], "900 K": [209, 254, 112, null]}, "c": {"300 K": [268, 83, 56, null], "600 K": [334, 157, 81, null], "900 K": [null, 197, 109, null]}}, "conductivity_over_relaxation_time_1e18_per_ohm_m_s": {"300 K": [0.15, 1.4, 8.5, null], "600 K": [0.13, 1.2, 8.5, null], "900 K": [0.26, 1.1, 8.2, null]}, "conductivity_over_relaxation_time_by_axis_1e18_per_ohm_m_s": {"a": {"300 K": [0.22, 2.0, 13, null], "600 K": [0.19, 1.8, 13, null], "900 K": [0.38, 1.6, 12, null]}, "c": {"300 K": [0.017, 0.11, 0.32, null], "600 K": [0.0095, 0.075, 0.34, null], "900 K": [0.02, 0.059, 0.34, null]}}, "undoped_seebeck_coefficient_microvolt_per_K": {"300 K": 326, "600 K": 151, "900 K": 90}, "undoped_seebeck_coefficient_with_scattering_by_density_of_states_microvolt_per_K": {"300 K": 958, "600 K": 496, "900 K": 338}, "undoped_seebeck_coefficient_by_axis_microvolt_per_K": {"a": {"300 K": 338, "600 K": 161, "900 K": 100}, "c": {"300 K": 65, "600 K": null, "900 K": null}}, "undoped_conductivity_over_relaxation_time_1e18_per_ohm_m_s": {"300 K": 1.9e-05, "600 K": 0.018, "900 K": 0.21}, "undoped_conductivity_over_relaxation_time_by_axis_1e18_per_ohm_m_s": {"a": {"300 K": 2.8e-05, "600 K": 0.026, "900 K": 0.31}, "c": {"300 K": 2.6e-06, "600 K": 0.0018, "900 K": 0.02}}, "undoped_carriers_of_each_sign_per_cm3": {"300 K": 84000000000000.0, "600 K": 9.5e+16, "900 K": 1.4e+18}, "fermi_level_below_the_valence_band_top_eV": {"300 K": [-0.03, 0.06, 0.27, null], "600 K": [-0.12, 0.02, 0.26, null], "900 K": [-0.18, -0.04, 0.23, null]}, "conductivity_mass_in_electron_masses": {"300 K": [0.18, 0.2, 0.33, null], "600 K": [0.22, 0.24, 0.33, null], "900 K": [0.26, 0.27, 0.34, null]}, "seebeck_mass_in_electron_masses": {"300 K": [0.24, 0.25, 0.24, null], "600 K": [0.24, 0.24, 0.27, null], "900 K": [0.25, 0.25, 0.3, null]}, "highest_power_factor_over_relaxation_time_1e10_W_per_m_K2_s": {"300 K": 2.6, "600 K": 6.0, "900 K": 12}, "doping_at_that_power_factor_per_cm3": {"300 K": 8e+18, "600 K": 3e+20, "900 K": 3e+20}, "seebeck_coefficient_at_that_power_factor_microvolt_per_K": {"300 K": 149, "600 K": 57, "900 K": 79}, "with_a_coefficient_of_at_least_100_microvolt_per_K": {"highest_power_factor_over_relaxation_time_1e10_W_per_m_K2_s": {"600 K": 5.5, "900 K": 11}, "doping_at_that_power_factor_per_cm3": {"600 K": 2e+19, "900 K": 1e+20}, "seebeck_coefficient_at_that_power_factor_microvolt_per_K": {"600 K": 161, "900 K": 100}}, "gap_of_these_bands_eV": 0.6}, "structure": {"cell": {"a": 4.58, "c": 16.632}, "sites": [["Sr", "1a", 0, 0, 0], ["Sr", "2c", 0, 0, 0.2612], ["Mg", "2d", "1/3", "2/3", 0.4408], ["Cu", "2d", "1/3", "2/3", 0.8687], ["Sb", "2d", "1/3", "2/3", 0.1305], ["Sb", "2d", "1/3", "2/3", 0.6158]], "relaxed_in": "r²SCAN+rVV10", "starting_structure": "a calculated one from the Alexandria database"}, "ground_state": {"method": "r²SCAN+rVV10", "program": "dft", "energy_above_hull_meV_per_atom": 11, "magnetic_order": "none"}, "notes_on_the_results": {"notes": ["The bands are r²SCAN's, corrected by a fit to HSE06's own levels at 34 k-points. Near the edges the fit misses a point that is left out of it by about 4 meV, on average.", "The bands have a gap of 0.60 eV, against a gap of 0.35 eV in r²SCAN with spin–orbit coupling. HSE06 was made self-consistent on a thin k-mesh, which can widen a narrow gap by about 0.05 eV.", "The sums count the calculated bands' states within 1.2 eV of the band edges, with BoltzTraP2's limit on the Fermi function's argument (fd._FD_XMAX) set to 60. For the second set, our script finds the mean squared velocity at each energy in bins of 0.005 meV, on up to eight randomly shifted k-meshes.", "BoltzTraP2 interpolated the bands from 234 k-points that symmetry leaves distinct, and misses further points near the edges by about 2 meV. The crystal's lattice planes lie up to 16.6 Å apart, so each k-point near a band edge was put on a line of 12 across the zone, at right angles to those planes. As a check, the sums were repeated with lines of half as many, and with a Fourier series that is smoother from one line to the next, each time with other random shifts. That changes the given tables of Seebeck coefficients and conductivities by 4% or less, with a coefficient's size taken as at least 86 μV/K and at most 500. Any that it changes by over 5%, or doesn't give, is null, as is an axis's coefficient wherever its conductivity is. So is any mass or power factor that rests on one, or itself changes by over 10%, or whose best doping isn't settled.", "The undoped crystal's own electrons and holes change the coefficient by 10 μV/K or more up to 10¹⁸ per cm³ at 900 K, and the second set's often at heavier doping and lower temperature too. Those values hang on the gap, and on giving electrons and holes the same relaxation time.", "The undoped values hang on the gap, and the coefficient above all on the assumption that electrons and holes have the same relaxation time. At 300 and 600 K they hold only for a perfect crystal, since a real one's defects can outnumber so few carriers.", "A Seebeck coefficient is also null where the Fermi level would lie over 0.5 eV beyond the gap, which wasn't calculated.", "The values without an axis are for grains of all orientations side by side. It can conduct under 5% as well along c as it does at best, so the coefficient there is of little use, and a few carriers of the other sign can set it.", "The highest power factor is sought among the dopings of 10¹⁷ to 10²¹ per cm³ that give the coefficient the carriers' own sign, and leave the Fermi level within 0.5 eV of the gap. At 600 and 900 K its coefficient is under 100 μV/K in size, so the carriers' own conduction of heat would leave a poor thermoelectric.", "The remaining notes are on the crystal's structure and ground state.", "In r²SCAN+rVV10, a gap as narrow as this crystal's is often half the real one, or less."]}, "run_times": {"this_property": ["r²SCAN single point, 2 runs (11 atoms): 10 s (36 k-points) and 19 s (192 k-points) on 4 vCPUs (AMD EPYC).", "r²SCAN single point with band energies (11 atoms, 98 k-points, bands at 69 k-points): 11 s on 16 vCPUs (AMD EPYC).", "r²SCAN single point with band energies (11 atoms, 98 k-points, bands at 12 k-points): 17 s on 4 vCPUs (AMD EPYC).", "r²SCAN+SOC single point with band energies, 4 runs (11 atoms, 98 k-points): from 9 s (bands at 4 k-points) to 54 s (bands at 80 k-points) on 16 vCPUs, summing to 1.9 min.", "Gaussian-process model of a hybrid's correction to the bands, 3 runs: 1 s each on 4 vCPUs (AMD EPYC), summing to 3 s.", "HSE06+SOC single point with band energies, 3 runs (11 atoms, 16 k-points, light settings): from 2.2 min (bands at 9 k-points) to 4.2 min (bands at 12 k-points) on 16 vCPUs, summing to 9.1 min.", "r²SCAN+SOC single point with band energies, 2 runs (11 atoms, 98 k-points): 46 s (bands at 60 k-points) and 92 s (bands at 59 k-points) on 16 vCPUs (Intel Xeon).", "BoltzTraP2, band interpolation and Boltzmann transport, 3 runs (11 atoms, 10 bands): from 10 s (234 irreducible k-points) to 13 s (168 irreducible k-points) on 4 vCPUs (AMD EPYC), summing to 34 s.", "Together these used 3.7 vCPU-hours."]}}